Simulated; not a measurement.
{"material": "amorphous Sb₃₇Ge₃₁Se₃₂", "nominal_atomic_percent": {"Ge": 31.0, "Sb": 37.0, "Se": 32.0}, "how_its_cells_were_made": "A learned potential (a NEP) cooled 6 melts of about 100 atoms (starting temperature 1200 K) at 0.7 K/ps, under 0.3 GPa, and another, PET-MAD, annealed them. VASP, in r²SCAN+rVV10 without spin, then relaxed each glass's atoms and volume at 0 K. The melts were cooled under a load, which was chosen to bring six trial glasses near their measured densities. So fast a quench leaves more disorder than a real glass has, and the composition may really crystallise or unmix.", "cell": "Number 4 of 6. One cell's values scatter about the glass's.", "atoms_in_the_cell": {"Ge": 32, "Sb": 38, "Se": 33}, "structure": {"method": "A learned potential's quench, last relaxed in r²SCAN+rVV10 by our DFT code.", "cubic_cell_side_angstrom": 14.361, "positions_angstrom": {"Ge": [[3.44, 13.54, 10.91], [1.09, 10.54, 0.65], [8.55, 11.1, 0.53], [5.84, 6.09, 3.33], [5.37, 3.55, 6.06], [6.91, 13.31, 8.27], [1.94, 8.62, 13.76], [5.63, 12.09, 12.14], [13.51, 12.02, 11.72], [1.64, 12.02, 11.76], [13.45, 13.89, 5.28], [9.46, 4.8, 0.57], [3.45, 5.58, 3.7], [7.25, 4.48, 4.57], [3.56, 6.92, 0.14], [8.6, 7.09, 8.97], [12.69, 14.29, 10.96], [0.29, 1.34, 8.07], [5.85, 7.45, 11.45], [10.96, 2.51, 8.72], [0.66, 11.13, 3.0], [12.89, 4.28, 1.86], [2.32, 9.64, 11.54], [12.36, 0.47, 8.57], [7.22, 2.2, 3.5], [1.79, 0.98, 10.09], [2.27, 5.27, 1.49], [10.63, 1.07, 11.92], [13.28, 11.02, 13.99], [11.21, 4.52, 7.32], [11.36, 10.68, 2.77], [4.16, 9.2, 3.92]], "Sb": [[11.53, 1.64, 14.36], [12.54, 11.5, 6.45], [8.14, 7.27, 12.92], [3.45, 13.3, 6.81], [8.78, 9.72, 8.45], [13.32, 4.14, 5.72], [11.83, 12.72, 1.08], [6.68, 12.59, 4.09], [0.88, 8.19, 9.81], [12.47, 6.54, 8.54], [8.29, 13.35, 1.92], [9.4, 9.0, 2.0], [14.32, 6.55, 1.96], [10.03, 1.66, 3.2], [9.99, 7.3, 5.03], [6.45, 14.08, 14.18], [1.75, 3.73, 13.77], [11.15, 8.75, 7.18], [8.81, 14.28, 6.54], [6.0, 7.5, 1.05], [10.69, 12.79, 8.25], [14.07, 7.11, 13.5], [1.42, 1.17, 0.65], [8.24, 9.67, 4.62], [4.81, 9.78, 10.61], [2.88, 11.48, 4.49], [8.74, 5.44, 6.81], [4.23, 8.67, 8.0], [3.41, 1.31, 2.82], [1.58, 9.75, 7.48], [4.27, 3.11, 12.49], [5.55, 3.11, 8.82], [10.31, 6.88, 11.02], [7.86, 12.59, 10.67], [7.89, 0.84, 11.82], [10.3, 9.75, 10.95], [4.37, 12.95, 2.44], [5.66, 2.16, 1.25]], "Se": [[12.8, 10.33, 10.14], [7.84, 4.7, 13.08], [10.96, 4.24, 3.36], [10.56, 11.86, 4.75], [1.07, 0.84, 5.85], [11.98, 4.19, 13.94], [14.14, 2.41, 2.53], [9.06, 2.28, 0.67], [12.16, 8.9, 13.84], [5.06, 0.52, 8.72], [14.19, 13.4, 2.93], [3.02, 3.24, 10.06], [13.3, 9.61, 3.72], [6.05, 8.01, 4.95], [8.65, 1.81, 8.39], [4.93, 9.77, 1.76], [10.21, 12.03, 13.44], [3.63, 0.59, 12.97], [13.82, 6.72, 6.25], [0.03, 1.48, 11.73], [3.08, 4.15, 5.55], [6.85, 10.27, 13.44], [2.32, 12.33, 14.1], [6.33, 6.28, 9.42], [2.78, 6.68, 8.76], [11.82, 1.29, 5.48], [5.93, 1.25, 5.34], [10.81, 3.26, 10.96], [1.58, 12.24, 8.36], [0.1, 3.7, 8.07], [5.45, 11.61, 7.29], [3.95, 6.13, 12.24], [2.37, 7.69, 4.3]]}}, "density": {"method": "The volume that VASP's r²SCAN+rVV10 gave after the learned potential's quench.", "known_error": "It was about 4% under the measured density in 32 chalcogenide glasses and films.", "g_per_cm3": 5.36}, "thermal_conductivity": {"method": "Calculated by the harmonic theory of Allen and Feldman, in r²SCAN+rVV10 without spin, by our plane-wave PAW DFT code. That relaxed the cell's atoms again at its volume, to 0.003 eV/Å, and found its force constants by perturbation theory, at 300 eV and Γ. They were interpolated to 4×4×4 wavevectors. The long-ranged forces of the Born charges are left out in this cell, where the filled and empty levels at that k-point, which may be a defect's, lie within 0.5 eV, and the levels there are smeared by 0.05 eV. A mode's diffusivity sums its couplings to the others by the heat flux, and we gave that sum's delta function a Gaussian's standard deviation of 0.37 meV, which is four spacings of the lower half of the modes. The modes have Bose–Einstein statistics, and the structure is frozen at every temperature. Anharmonicity, the long free paths of sound waves, any electrons' heat and a film's interfaces are left out.", "known_error": "It usually reads low, and it failed its check on changes. For about 35 chalcogenide glasses and films at room temperature, it gave a median of about 0.75 of the measured value, and 0.6 to 1.15 for eight in ten. Most bulk selenides read about 0.7, as did Ge₂Sb₂Te₅, the best-measured film, while one laboratory's films and two Te-rich glasses mostly read high. It followed the changes among bulk Ge–Ga–Se glasses, but among like tellurides it did worse than assuming none. Other temperatures are unchecked, and many such glasses soften or crystallise below 600 K.", "at_300_k_w_per_m_k": 0.166, "along_x_y_and_z_at_300_k_w_per_m_k": [0.165, 0.167, 0.165], "by_temperature_w_per_m_k": {"100 K": 0.152, "150 K": 0.16, "200 K": 0.163, "250 K": 0.165, "300 K": 0.166, "400 K": 0.167, "500 K": 0.167, "600 K": 0.167}}, "run_times": ["r²SCAN+rVV10 relaxation, perturbation theory and Allen–Feldman sums in our DFT code (103 atoms): 983 s on 16 vCPUs (AMD EPYC)."]}